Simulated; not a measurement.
{"formula": "CaZn3F8", "space_group": "Cm", "property": "surface energy and band edges", "of": {"face": "(0 1 0)", "termination": "CaZn3F8, with CaZn3F8 at 1.95 Å beneath it as cut"}, "method": {"name": "r²SCAN on a slab, with HSE06 for the band edges that are marked so", "program": "dft", "known_error": "In our tests on ten faces, ionisation energies were on average 0.4 eV off in HSE06 and 0.8 in r²SCAN, and up to 1.1 and 1.7 too low (MgO), and seven faces' affinities 0.3 and 0.4 eV off on average, and up to 0.9 and 1.2; the surface energy is untested."}, "notes": ["The cut breaks 7.5 Zn–F (1.99 to 2.04 Å) and 5.0 Ca–F (2.28 to 2.46 Å) bonds per nm², for the two new faces together.", "The slab is bare and stoichiometric. A learned potential (PET-OMat) chose its cut and starting positions, from which r²SCAN relaxed it, with its middle held. A reconstruction may have been missed.", "The remaining notes are on the crystal's structure and ground state.", "The gap of a halide in r²SCAN is typically 25 to 35% too narrow, by our tests."], "caution": "Some of these results are doubtful; see the notes after them.", "structure": {"cell": {"a": 12.441, "b": 3.9, "c": 6.498, "beta": 95.26}, "sites": [["Ca", "2a", 0, 0, 0], ["Zn", "2a", 0.1715, 0, 0.5673], ["Zn", "2a", 0.282, 0, 0.1366], ["Zn", "2a", 0.4728, 0, 0.5203], ["F", "2a", 0.1365, 0, 0.2487], ["F", "2a", 0.1794, 0, 0.8729], ["F", "2a", 0.3141, 0, 0.462], ["F", "2a", 0.4589, 0, 0.2098], ["F", "2a", 0.4603, 0, 0.8263], ["F", "2a", 0.6403, 0, 0.5563], ["F", "2a", 0.819, 0, 0.0864], ["F", "2a", 0.9989, 0, 0.5697]], "relaxed_in": "r²SCAN", "starting_structure": "a calculated one from the Alexandria database", "slab": {"atoms": 108, "thickness_A": 17.5, "surface_cell": {"a": 6.5, "b": 12.44, "gamma": 95.3}}}, "values": {"surface_energy_J_per_m2": 0.46, "ionisation_energy_eV": 7.56, "electron_affinity_eV": 2.92, "ionisation_energy_hse06_eV": 8.85, "electron_affinity_hse06_eV": 2.44, "gap_at_face_eV": 4.64, "tensile_surface_stress_averaged_over_directions_N_per_m": 0.6, "outer_atoms_move_out_from_slab_middle_A": {"Ca": -0.24, "Zn": {"least": -0.27, "greatest": 0.01}, "F": {"least": -0.34, "greatest": 0.95}}}, "ground_state": {"method": "r²SCAN", "program": "dft", "energy_above_hull_meV_per_atom": 58, "magnetic_order": "none"}, "notes_on_the_results": {"notes": ["Relaxing forms new Zn–F bonds of 1.99 Å in place of severed ones.", "It moves F atoms by up to 1.1 Å, so the values are of a face that has rearranged, and may no longer end as it was cut."]}, "run_times": {"this_property": ["The learned potential PET-OMat, first guess at the structure, which DFT may not use (12 atoms): 9 s on 4 vCPUs (Intel Xeon).", "The learned potential PET-OMat, screening and relaxations of candidate slabs, 5 runs (at most 128 atoms): from 84 s (1 face) to 7.2 min (13 faces) on 16 vCPUs (AMD EPYC), summing to 16 min.", "r²SCAN relaxation in a fixed cell, 2 runs (6 k-points, cell with vacuum): 62 s (108 atoms, 6 steps) and 84 s (72 atoms, 13 steps) on 16 vCPUs (Intel Xeon).", "r²SCAN single point, 20 runs: from 10 s (24 atoms, 48 k-points) to 6.4 min (72 atoms, 63 k-points, cell with vacuum) on 16 vCPUs (Intel Xeon), summing to 35 min.", "r²SCAN single point, 6 runs: from 16 s (12 atoms, 96 k-points) to 47 s (72 atoms, 2 k-points, cell with vacuum) on 4 vCPUs (Intel Xeon), summing to 2.6 min.", "r²SCAN single point with band energies (108 atoms, 8 k-points, bands at 17 k-points, cell with vacuum): 3.0 min on 16 vCPUs (Intel Xeon).", "r²SCAN single point with band energies, 2 runs (12 atoms, bands at 1 k-point): 9 s (36 k-points) and 11 s (48 k-points) on 4 vCPUs (Intel Xeon).", "HSE06 single point with band energies (12 atoms, 36 k-points, bands at 3 k-points): 18 s on 16 vCPUs (Intel Xeon).", "HSE06 single point (72 atoms, 2 k-points, cell with vacuum): 52 s on 16 vCPUs (Intel Xeon).", "Together these used 15 vCPU-hours.", "These runs were for 7 cuts of its faces together."]}}